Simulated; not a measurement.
{"formula": "La6N5", "space_group": "C2/m", "property": "magnetic moments under pressure", "method": {"name": "r²SCAN, from cells of slightly less and more volume with the shape and atoms relaxed, at 0 K", "program": "dft", "known_error": "In our tests of r²SCAN on three strongly magnetic metals, the net moment's fall with pressure was within 12% of the measured one in two of them, but three times too small in YFe₂, and in 29 crystals whose d ln m/d ln V was 1 or more, another meta-GGA found no magnetic order in half, and typically differed by a factor of two in the rest."}, "notes": ["The remaining notes are on the crystal's structure and ground state.", "r²SCAN can give a metal moments that are too large, or that the real one lacks, and can choose the wrong order."], "structure": {"cell": {"a": 6.51, "b": 11.267, "c": 6.49, "beta": 109.92}, "sites": [["La", "4i", 0.2329, 0, 0.7638], ["La", "8j", 0.2407, 0.1757, 0.2462], ["N", "2a", 0, 0, 0], ["N", "4g", 0, 0.3244, 0], ["N", "4h", 0, 0.1637, 0.5]], "relaxed_in": "r²SCAN", "starting_structure": "a calculated one from the Alexandria database"}, "values": {"log_moment_slope_with_log_volume": -0.28, "hydrostatic_bulk_modulus_GPa": 91.7}, "ground_state": {"method": "r²SCAN", "program": "dft", "energy_above_hull_meV_per_atom": 0, "magnetic_order": "ferromagnetic"}, "notes_on_the_results": {"notes": ["With 2% less and more volume (steps of 0.02 in ln V), and the shape and atoms relaxed, in the same magnetic order, the pressure changes by +1.91 and −1.76 GPa, which is a bulk modulus of 91.7 GPa. Each 1% of volume changes a by 0.35%, b by 0.34% and c by 0.31%, and the angles too.", "The integral of the spin density's size, which is 0.10 μB per atom, changes by +0.29% when squeezed and by −0.82% when stretched, so d ln m/d ln V is −0.28. The net moment changes by +0.002 and −0.008 μB per formula unit."]}, "run_times": {"this_property": ["r²SCAN relaxation in a fixed cell, 7 runs (11 atoms, 448 k-points, spin-polarised): from 42 s to 2.0 min (both of those: 4 steps) on 16 vCPUs, summing to 8.1 min."]}}